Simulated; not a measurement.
{"formula": "RbDySnCl6", "space_group": "P312", "property": "band gap", "method": {"name": "HSE06, without phonons or spin–orbit coupling, but for the values that name the coupling", "program": "our DFT code"}, "notes": ["HSE06's band edges were sought on its k-mesh, at points where the ground state's bands lie at or near their edges, and where its own levels pointed to a narrower gap. So a place that symmetry doesn't fix is usually taken from those bands, and is only rough.", "Real 4f levels can lie within the gap, and absorb light below it.", "Coordinates of k are in the reciprocal axes of the conventional cell.", "The remaining notes are on the crystal's structure and ground state.", "Dy is calculated as trivalent, with its 4f electrons held in the core, so their moment and levels are left out. Its PAW file is pslibrary's, regenerated with an added f projector that was set by agreement with VASP.", "The ground state's values with spin–orbit coupling are our DFT code's without it, plus the changes that VASP finds in r²SCAN, since our DFT code can't add it with our PAW files that hold 4f electrons in the core."], "caution": "The crystal's structure or ground state is in some doubt; see the notes after the results.", "structure": {"cell": {"a": 7.211, "c": 6.633}, "sites": [["Rb", "1a", 0, 0, 0], ["Dy", "1d", "1/3", "2/3", 0.5], ["Sn", "1f", "2/3", "1/3", 0.5], ["Cl", "6l", 0.0202, 0.3833, 0.2711]], "relaxed_in": "r²SCAN+rVV10", "starting_structure": "a calculated one from the Alexandria database"}, "values": {"band_gap_eV": 4.79, "gap_type": "indirect", "valence_top_at": "near k = (0.67, −0.33, 0.24)", "conduction_bottom_at": "A", "least_direct_gap_eV": 4.84, "least_direct_gap_at": "near k = (0.67, −0.33, 0.24)", "band_gap_with_spin_orbit_eV": 4.59, "least_direct_gap_with_spin_orbit_eV": 4.6}, "ground_state": {"method": "r²SCAN+rVV10", "program": "our DFT code", "energy_above_hull_meV_per_atom": 56, "band_gap_eV": 4.19, "band_gap_with_spin_orbit_eV": 3.99, "magnetic_order_without_4f_moments": "none"}, "notes_on_the_results": {"notes": ["The gap with spin–orbit coupling is HSE06's, less the 0.20 eV that the coupling takes from the gap in VASP's r²SCAN on this structure. That is only an estimate, and may be too wide, since VASP's band edges weren't searched for. The least direct gap with it is estimated in the same way. The coupling can't be added in our DFT code, since our PAW files with 4f electrons in the core are only scalar-relativistic.", "The remaining notes are on the crystal's structure and ground state.", "The ground state's band edges weren't searched for again with spin–orbit coupling, so its gap with that may be too wide."], "on_the_method": {"known_error": "In our tests on ten ionic halides to which it gave 4 to 6 eV, HSE06 was 1.1 to 2.6 eV narrower than the measured band gap."}}, "run_times": {"this_property": ["Our DFT code, HSE06 single point with band energies (9 atoms, 3×3×3 k-mesh, bands at 5 k-points): 70 s on 16 vCPUs (Intel Xeon)."]}}